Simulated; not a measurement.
{"material": "amorphous As₂₀In₁₈Se₆₂", "nominal_atomic_percent": {"As": 20.0, "In": 18.0, "Se": 62.0}, "how_its_cells_were_made": "A learned potential (a NEP) cooled 6 melts of about 100 atoms (starting temperature 1200 K) at 0.7 to 2.1 K/ps, under 0.3 GPa, and another, PET-MAD, annealed them. VASP, in r²SCAN+rVV10 without spin, then relaxed each glass's atoms and volume at 0 K. The melts were cooled under a load, which was chosen to bring six trial glasses near their measured densities. So fast a quench leaves more disorder than a real glass has, and the composition may really crystallise or unmix.", "cell": "Number 4 of 6. One cell's values scatter about the glass's.", "atoms_in_the_cell": {"As": 20, "In": 18, "Se": 62}, "structure": {"method": "A learned potential's quench, last relaxed in r²SCAN+rVV10 by our DFT code.", "cubic_cell_side_angstrom": 14.023, "positions_angstrom": {"As": [[9.52, 13.62, 11.83], [6.15, 4.62, 12.46], [8.59, 2.05, 9.46], [4.27, 12.98, 4.99], [11.46, 8.5, 4.99], [7.06, 6.66, 9.51], [3.05, 4.77, 7.67], [11.25, 2.56, 0.21], [3.09, 6.83, 12.62], [12.98, 5.01, 8.7], [1.36, 13.12, 2.85], [8.25, 11.56, 4.17], [0.13, 6.57, 0.67], [10.21, 4.76, 4.06], [4.56, 11.0, 11.78], [6.53, 5.87, 5.86], [1.19, 12.23, 6.9], [7.37, 7.36, 13.42], [4.26, 2.47, 0.43], [11.33, 2.74, 10.67]], "In": [[6.17, 4.9, 2.09], [0.59, 9.11, 3.6], [1.9, 13.63, 12.33], [0.05, 11.29, 9.91], [6.08, 1.93, 7.29], [7.39, 8.16, 3.1], [9.31, 1.55, 5.55], [1.95, 1.93, 5.23], [12.63, 2.05, 3.59], [13.64, 7.67, 11.16], [1.11, 9.99, 13.83], [7.86, 10.83, 0.46], [0.17, 8.54, 7.42], [8.23, 12.73, 7.93], [7.94, 10.1, 10.68], [0.08, 5.69, 4.95], [7.52, 9.28, 6.96], [8.93, 0.07, 1.62]], "Se": [[13.05, 10.25, 5.55], [13.45, 2.82, 9.58], [0.92, 6.41, 9.12], [13.92, 11.93, 12.41], [0.69, 2.18, 0.58], [4.27, 3.32, 6.05], [5.53, 2.35, 12.33], [9.56, 10.93, 6.4], [6.34, 11.02, 8.61], [11.52, 5.95, 10.54], [1.07, 5.53, 12.63], [3.33, 3.59, 9.78], [3.61, 0.73, 3.54], [5.9, 8.15, 11.0], [6.11, 2.35, 1.98], [10.55, 0.11, 3.67], [2.02, 10.36, 8.35], [2.63, 11.41, 3.95], [9.14, 8.92, 12.95], [8.94, 2.19, 0.15], [12.45, 9.33, 9.45], [6.79, 12.73, 2.03], [7.06, 0.11, 5.71], [12.85, 8.32, 13.63], [1.85, 7.61, 5.41], [7.98, 3.67, 7.8], [2.11, 8.8, 11.51], [11.44, 3.34, 5.66], [5.49, 7.46, 7.39], [1.06, 2.02, 12.28], [10.15, 12.43, 13.87], [12.59, 7.3, 3.16], [3.08, 13.8, 7.02], [0.95, 3.81, 6.95], [0.87, 3.67, 3.4], [8.39, 6.17, 1.47], [13.79, 13.38, 8.43], [8.54, 7.15, 5.39], [8.24, 3.5, 4.05], [14.01, 0.11, 4.85], [12.13, 6.77, 6.56], [5.98, 8.83, 0.79], [11.78, 0.6, 11.63], [9.94, 11.86, 10.23], [5.22, 6.53, 3.94], [12.89, 0.76, 1.07], [3.67, 11.1, 0.12], [8.95, 8.08, 9.07], [6.58, 0.68, 9.52], [11.81, 4.37, 12.46], [3.82, 4.78, 0.79], [11.61, 4.09, 2.04], [2.02, 7.88, 1.4], [3.6, 12.8, 10.59], [3.28, 13.36, 0.49], [8.15, 4.83, 11.34], [6.29, 10.18, 4.62], [10.09, 0.67, 7.97], [13.92, 11.11, 1.99], [9.4, 9.98, 2.67], [6.71, 11.98, 12.28], [4.27, 5.59, 10.67]]}}, "density": {"method": "The volume that VASP's r²SCAN+rVV10 gave after the learned potential's quench.", "known_error": "It was about 4% under the measured density in 32 chalcogenide glasses and films.", "g_per_cm3": 5.1}, "thermal_conductivity": {"method": "Calculated by the harmonic theory of Allen and Feldman, in r²SCAN+rVV10 without spin, by our plane-wave PAW DFT code. That relaxed the cell's atoms again at its volume, to 0.003 eV/Å, and found its force constants by perturbation theory, at 300 eV and Γ. They were interpolated to 4×4×4 wavevectors, with the long-ranged forces of the Born charges. A mode's diffusivity sums its couplings to the others by the heat flux, and we gave that sum's delta function a Gaussian's standard deviation of 0.41 meV, which is four spacings of the lower half of the modes. The modes have Bose–Einstein statistics, and the structure is frozen at every temperature. Anharmonicity, the long free paths of sound waves, any electrons' heat and a film's interfaces are left out.", "known_error": "It usually reads low, and it failed its check on changes. For about 35 chalcogenide glasses and films at room temperature, it gave a median of about 0.75 of the measured value, and 0.6 to 1.15 for eight in ten. Most bulk selenides read about 0.7, as did Ge₂Sb₂Te₅, the best-measured film, while one laboratory's films and two Te-rich glasses mostly read high. It followed the changes among bulk Ge–Ga–Se glasses, but among like tellurides it did worse than assuming none. Other temperatures are unchecked, and many such glasses soften or crystallise below 600 K.", "at_300_k_w_per_m_k": 0.204, "along_x_y_and_z_at_300_k_w_per_m_k": [0.126, 0.209, 0.276], "by_temperature_w_per_m_k": {"100 K": 0.178, "150 K": 0.193, "200 K": 0.199, "250 K": 0.202, "300 K": 0.204, "400 K": 0.206, "500 K": 0.206, "600 K": 0.207}}, "dielectric_response": {"method": "Perturbation theory in r²SCAN+rVV10 by our DFT code, on one shifted k-point, with the ions' part from the harmonic modes at Γ. One soft mode can dominate that part in a cell.", "known_error": "These weren't checked against measurements, and defect levels in a quenched cell's gap can inflate them. In 99 chalcogenide cells the electronic constant was a median 6% above that of a method in VASP, and the static one 9%.", "electronic_dielectric_constant": 9.13, "static_dielectric_constant": 22.8, "mean_born_charges_e": {"As": 2.34, "In": 3.26, "Se": -1.7}}, "notes_on_the_results": {"remarks": ["3 of the 6 melts showed Bragg peaks at first, and ended amorphous only when cooled again, faster."]}, "run_times": ["r²SCAN+rVV10 relaxation, perturbation theory with a field and Allen–Feldman sums in our DFT code (100 atoms): 1,188 s on 16 vCPUs (AMD EPYC)."]}